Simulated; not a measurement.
{"formula": "BiGaTeO6", "space_group": "P312", "property": "large polarons", "method": {"name": "r²SCAN, by Fröhlich's model and Feynman's solution of it, from the band masses, the Born charges and the vibrations at Γ", "program": "dft", "known_error": "In our tests on six simple semiconductors and halides, the electrons' coupling lay within 20% of the value that follows from measurements in five (listed by Devreese, arXiv:cond-mat/0004497) and was half of it in CuCl (whose measured phonon we took from memory), and holes, edges of d or f bands and compounds of Pb, Bi or Po weren't tested."}, "notes": ["Spin–orbit coupling is left out. Where the edge is made of the p, d or f levels of Bi or Te, it can change a mass severalfold, and the other values change with the mass.", "Masses are in electron masses, at the polar phonons' energy from each band edge, and α is the Fröhlich coupling. The model leaves out short-range forces, which can trap a carrier whatever its α.", "Here k is in the reciprocal vectors of the cell that is given.", "The remaining notes are on the crystal's structure and ground state.", "With spin–orbit coupling a gap in r²SCAN is usually too narrow, so it needn't be nearer the real one than the gap without."], "values": {"electron_frohlich_coupling": 2.04, "electron_polaron_binding_meV": 117, "electron_polaron_mass_m_e": 0.76, "hole_frohlich_coupling": 2.29, "hole_polaron_binding_meV": 131, "hole_polaron_mass_m_e": 1.0, "mean_longitudinal_polar_phonon_meV": 56}, "structure": {"cell": {"a": 5.163, "c": 5.01}, "sites": [["Bi", "1a", 0, 0, 0], ["Ga", "1d", "1/3", "2/3", 0.5], ["Te", "1f", "2/3", "1/3", 0.5], ["O", "6l", 0.3741, 0.0073, 0.2854]], "relaxed_in": "r²SCAN", "starting_structure": "a calculated one from the Open Quantum Materials Database"}, "ground_state": {"method": "r²SCAN", "program": "dft", "energy_above_hull_meV_per_atom": 0, "magnetic_order": "none"}, "notes_on_the_results": {"notes": ["ε∞ is 4.66 and ε₀ is 24.2, and 1/ε∞ − 1/ε₀, as a mean over directions, is 0.173. The longitudinal polar modes that screen most lie between 18 and 90 meV. One mean stands for them only roughly.", "Electrons, at A: the conductivity mass is 0.51, and α uses ⟨√m⟩² = 0.52. Summed over the polar modes, α is 2.04, and with a mean phonon of 56 meV the length √(ħ/2mω) is 11.5 Å. The polaron is bound by 117 meV, and its mass is 0.76. Another valley at a point near k = (0.33, 0.33, 0.26), 0.11 eV further from the gap, is left out.", "Holes, at a point near k = (0.34, 0.33, 0.17): the conductivity mass is 0.64, and α uses ⟨√m⟩² = 0.65. Summed over the polar modes, α is 2.29, and with a mean phonon of 56 meV the length √(ħ/2mω) is 10.3 Å. The polaron is bound by 131 meV, and its mass is 1.0.", "The remaining notes are on the crystal's structure and ground state.", "Without spin–orbit coupling, a wide gap in r²SCAN of an oxide of Bi is typically within about 10% of the measured edge of absorption."]}, "run_times": {"this_property": ["r²SCAN DFPT Γ-point phonons, permittivity and Born charges with their ground state (9 atoms, 96 k-points, 96-point k-mesh for the density and further k-points of its own for the field's response): 17 s on 16 vCPUs (AMD EPYC).", "r²SCAN single point with band energies, 5 runs (9 atoms, 96 k-points): from 10 s (bands at 1 k-point) to 34 s (bands at 197 k-points) on 4 vCPUs (AMD EPYC), summing to 87 s.", "Together these used 10 vCPU-minutes."]}}